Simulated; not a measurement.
{"formula": "Sr3Ca13", "space_group": "Amm2", "property": "Bader charges", "method": {"name": "r²SCAN, with Bader's analysis of the density", "program": "our DFT code", "known_error": "In our tests on over 100 crystals, our DFT code's and VASP's mean charges of an element differed by 0.01 e in the median, and by about 0.3 e at most, in perchlorates, where our DFT code's match a calculation with all the electrons."}, "notes": ["Sites are numbered by element in the order of the structure's list, and are given only where an element's atoms differ by 0.05 e or more.", "A Bader charge is not an oxidation state: in a salt it's usually smaller, and in an alloy it also counts how the atoms share the space.", "Our own script averages the atoms' charges, and gives any maximum of the density on a bond between two like atoms of a non-metal or metalloid to those atoms.", "Electrons between the atoms, as in an electride, count as an atom's unless the density has a maximum there."], "values": {"mean_charges_e": {"Sr": 0.79, "Ca": -0.18}, "charges_of_unlike_sites_e": {"Ca1": 0.2, "Ca2": -0.22, "Ca3": 0.0, "Ca4": 0.44, "Ca5": -0.4, "Ca6": -0.51, "Ca7": -0.35}, "mean_basin_volumes_Å3": {"Sr": 34.1, "Ca": 48.1}}, "structure": {"cell": {"a": 11.247, "b": 11.372, "c": 11.374}, "sites": [["Sr", "2a", 0, 0, 0], ["Sr", "4c", 0.2535, 0, 0.2562], ["Ca", "2a", 0, 0, 0.5088], ["Ca", "2b", 0.5, 0, 0.5091], ["Ca", "2b", 0.5, 0, 0.9989], ["Ca", "4c", 0.2527, 0, 0.7516], ["Ca", "4d", 0, 0.2455, 0.7536], ["Ca", "4e", 0.5, 0.2446, 0.7541], ["Ca", "8f", 0.2536, 0.2476, 0.5043]], "relaxed_in": "r²SCAN", "starting_structure": "a calculated one from the Alexandria database"}, "ground_state": {"method": "r²SCAN", "program": "our DFT code", "energy_above_hull_meV_per_atom": 15, "magnetic_order": "none"}, "run_times": {"this_property": ["Our DFT code, r²SCAN single point with Bader charges (16 atoms, 144 k-points): 28 s on 16 vCPUs (AMD EPYC)."]}}